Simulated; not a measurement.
{"formula": "Mg2InTaN4", "space_group": "I-42m", "property": "effective masses", "method": {"name": "r²SCAN without spin–orbit coupling or phonons, as the bare bands' conductivity masses, averaged over each edge's carriers at 300 K", "program": "The DFT code and BoltzTraP2 26.3.1", "known_error": "In our tests against HSE06 with spin–orbit coupling, r²SCAN's mean masses were 8% off for the electrons of 12 semiconductors and 13% off for the holes of nine, which were mostly too light."}, "notes": ["A carrier's mass is the harmonic mean over directions.", "The distance to the next band is the least at one k-point, among the states within 0.1 eV of the edge.", "Coordinates of k are in the reciprocal axes of the conventional cell.", "The remaining notes are on the crystal's structure and ground state.", "The gap in r²SCAN is typically 20 to 30% too narrow, by our tests."], "values": {"electron_mass_mₑ": 0.73, "electron_masses_by_direction_mₑ": {"in the ab plane": 0.52, "along c": 4.0}, "electron_density_of_states_mass_mₑ": 1.3, "effective_density_of_conduction_states_at_300_K_per_cm3": 3.8e+19, "conduction_bottom_at": "near k = (0, 0, 0.11)", "distance_to_the_next_conduction_band_eV": 1.39, "hole_mass_mₑ": 1.9, "hole_masses_by_direction_mₑ": {"in the ab plane": 1.3, "along c": 39}, "hole_density_of_states_mass_mₑ": 5.1, "effective_density_of_valence_states_at_300_K_per_cm3": 2.9e+20, "valence_top_at": "zone-boundary point k = (0.5, 0.5, 0)", "distance_to_the_next_valence_band_eV": 0.21}, "structure": {"cell": {"a": 4.803, "c": 9.515}, "sites": [["Mg", "4d", 0, 0.5, 0.25], ["In", "2a", 0, 0, 0], ["Ta", "2b", 0, 0, 0.5], ["N", "8i", 0.2306, 0.2306, 0.3781]], "relaxed_in": "r²SCAN", "starting_structure": "a calculated one from the Alexandria database"}, "ground_state": {"method": "r²SCAN", "program": "dft", "energy_above_hull_meV_per_atom": 66, "magnetic_order": "none"}, "run_times": {"this_property": ["r²SCAN single point with band energies, 4 runs (8 atoms, 75 k-points): from 5 s (bands at 2 k-points) to 22 s (bands at 253 k-points) on 4 vCPUs (AMD EPYC), summing to 42 s.", "r²SCAN single point with band energies, 3 runs (8 atoms, 75 k-points): from 6 s to 12 s (both of those: bands at 320 k-points) on 16 vCPUs (AMD EPYC), summing to 27 s.", "BoltzTraP2, band interpolation and Boltzmann transport (8 atoms, 4 bands, 565 irreducible k-points): 23 s on 4 vCPUs (Intel Xeon).", "Together these used 12 vCPU-minutes."]}}